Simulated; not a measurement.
{"formula": "TlAgUSe4", "space_group": "P-1", "property": "Bader charges", "method": {"name": "r²SCAN+rVV10, with Bader's analysis of the density", "program": "our DFT code", "known_error": "In our tests on over 100 crystals, our DFT code's and VASP's mean charges of an element differed by 0.01 e in the median, and by about 0.3 e at most, in perchlorates, where our DFT code's match a calculation with all the electrons."}, "notes": ["Sites are numbered by element in the order of the structure's list, and are given only where an element's atoms differ by 0.05 e or more.", "A Bader charge is not an oxidation state: in a salt it's usually smaller, and in an alloy it also counts how the atoms share the space.", "Our own script averages the atoms' charges, and gives any maximum of the density on a bond between two like atoms of a non-metal or metalloid to those atoms.", "Electrons between the atoms, as in an electride, count as an atom's unless the density has a maximum there.", "The values leave out spin–orbit coupling.", "The remaining notes are on the crystal's structure and ground state.", "A partly filled 5f shell has several states in r²SCAN, and a calculation can end in one that is up to 0.1 eV per atom above the lowest, with another gap and another ranking of the magnetic orders. An order of the 5f electrons can distort a crystal far more here than it really does: in our tests it strained a cubic one by 3.5%.", "The ground state's moments on uranium are the spins alone, without the orbital moments that spin–orbit coupling brings. The real moments on uranium, and their order, may be quite different, or they may vanish.", "r²SCAN puts the filled 5f levels of uranium too high and the empty ones too low, which can close a gap, and then makes its magnetic order unreliable.", "r²SCAN+rVV10 can give a metal moments that are too large, or that the real one lacks, and can choose the wrong order."], "caution": "The crystal's structure or ground state is in some doubt; see the notes after the results.", "values": {"mean_charges_e": {"Tl": 0.59, "Ag": 0.25, "U": 1.96, "Se": -0.7}, "charges_of_unlike_sites_e": {"Se1": -0.59, "Se2": -0.75, "Se3": -0.9, "Se4": -0.55}, "mean_basin_volumes_Å3": {"Tl": 29.7, "Ag": 19.6, "U": 19.8, "Se": 27.6}}, "structure": {"cell": {"a": 5.596, "b": 7.349, "c": 9.425, "alpha": 67.8, "beta": 89.48, "gamma": 88.92}, "sites": [["Tl", "2i", 0.2414, 0.2516, 0.0562], ["Ag", "2i", 0.2907, 0.7362, 0.7247], ["U", "2i", 0.2544, 0.2194, 0.5626], ["Se", "2i", 0.0092, 0.5335, 0.2977], ["Se", "2i", 0.2456, 0.9666, 0.864], ["Se", "2i", 0.2485, 0.9367, 0.416], ["Se", "2i", 0.4672, 0.5538, 0.2955]], "relaxed_in": "r²SCAN+rVV10", "starting_structure": "a calculated one from the Alexandria database"}, "ground_state": {"method": "r²SCAN+rVV10", "program": "our DFT code", "energy_above_hull_meV_per_atom": 72, "magnetic_order": "ferromagnetic", "kind_of_order_is_decided_in_this_method": false}, "notes_on_the_results": {"notes": ["The remaining notes are on the crystal's structure and ground state.", "The crystal's relaxation began in space group P2_1/m with 14 atoms in the primitive cell, and didn't keep that symmetry.", "The magnetic order is undecided, since an order that lay near or below parallel spins in rougher runs has no final run on this structure."]}, "run_times": {"this_property": ["Our DFT code, r²SCAN+rVV10 single point with Bader charges (28 atoms, 147 k-points, spin-polarised): 23 min on 16 vCPUs (Intel Xeon)."]}}